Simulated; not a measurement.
{"formula": "K2TlTiCl6", "space_group": "P-1", "property": "relaxed structure and formation energy", "method": {"name": "r²SCAN+U+rVV10 (U = 1.4 eV on Ti)", "program": "our DFT code", "known_error": "On oxides and halides with a U in our tests, it missed measured formation enthalpies by 0.03 eV per atom and volumes by 2% on average. Its competing phases and elements may have used any of our builds. Put on one zero, their energies agreed within 0.13 meV per atom in nine of ten, but about one magnetic run in fifty ended in another state."}, "notes": ["A learned potential took the relaxation's first steps, and DFT finished it. No distortion of lower symmetry was looked for, except any that an order of spins or orbitals brings, so the crystal may be unstable against one.", "The values with spin–orbit coupling rest on a further run, with no atom moved and the spins started along c. All the others leave it out. In our tests on six compounds, our DFT code and VASP differed by 0.01 eV per atom on average in the coupling's effect on the formation energy.", "The hull is built from a list of measured and predicted phases of these elements, in the same method. Most of those were relaxed by a learned potential and then loosely by DFT, which in a few left the potential's cell as it was.", "The energies of the metals with a U, and of O₂, F₂ and Cl₂, each have a shift that is fitted to measured formation enthalpies.", "A label such as Cl1 counts that element's sites, in the structure's order.", "The formation energy is relative to bcc K, hcp Tl, Ti's fitted energy and Cl₂'s fitted energy.", "Our list of phases has no other structure of this formula, so none was compared.", "In our tests on five chlorides and bromides, the gap in r²SCAN with a U was up to 1.5 eV too narrow.", "r²SCAN+U+rVV10 can choose the wrong magnetic order, or give one to a crystal that really has none.", "A U can give moments to a compound with one d electron that really has none, as it does the metal SrVO₃, and VO₂, whose ions really pair.", "With a U, an order of the d orbitals can distort a crystal far more than it really does."], "caution": "Some of these results are doubtful; see the notes after them.", "values": {"formation_energy_eV_per_atom": -1.891, "energy_above_hull_meV_per_atom": 40, "band_gap_eV": 1.74, "gap_is_direct": false, "least_direct_gap_eV": 1.81, "density_g_per_cm3": 3.12, "volume_Å3_per_atom": 28.94, "magnetic_order": "ferromagnetic", "kind_of_order_is_decided_in_this_method": false, "net_moment_μB_per_formula_unit": 1.0, "formation_energy_with_spin_orbit_eV_per_atom": -1.873, "band_gap_with_spin_orbit_eV": 1.72, "dimensions_of_bonding": 3, "is_polar": false, "nearest_neighbours_Å": {"Ti–Cl": 2.39, "Tl–Cl": 3.07, "K–Cl": 3.1}, "neighbours": {"K": "8 Cl at 3.10 to 3.75 Å [1 more Cl at 4.44 Å]", "Tl": "6 Cl (4 at 3.07 and 2 at 3.13 Å) [TlCl₆ octahedron, angles 76 to 104°]", "Ti": "6 Cl (2 at 2.39, 2 at 2.46 and 2 at 2.47 Å) [TiCl₆ octahedron]", "Cl1": "1 Ti at 2.39 Å, 1 Tl at 3.07 Å and 2 K at 3.13 and 3.21 Å", "Cl2": "1 Ti at 2.46 Å, 1 Tl at 3.07 Å and 3 K (1 at 3.10, 1 at 3.31 and 1 at 3.72 Å)", "Cl3": "1 Ti at 2.47 Å, 1 Tl at 3.13 Å and 3 K (1 at 3.15, 1 at 3.52 and 1 at 3.75 Å)"}, "lowest_mixture_of_other_formulas": [{"formula": "K3TiCl6", "space_group": "P2_1/c", "share_of_atoms": 0.667, "formation_energy_eV_per_atom": -2.157, "structure_is_from": "the Materials Project"}, {"formula": "Tl3Ti2Cl9", "space_group": "Cmc2_1", "share_of_atoms": 0.233, "formation_energy_eV_per_atom": -1.616, "structure_is_by_analogy": true}, {"formula": "TlCl", "space_group": "Pm-3m", "share_of_atoms": 0.1, "formation_energy_eV_per_atom": -1.158, "structure_is_from": "the Materials Project"}], "energy_above_that_mixture_meV_per_atom": 40}, "structure": {"cell": {"a": 6.9, "b": 7.088, "c": 7.594, "alpha": 65.05, "beta": 64.01, "gamma": 64.97}, "sites": [["K", "2i", 0.273, 0.2398, 0.2695], ["Tl", "1a", 0, 0, 0], ["Ti", "1h", 0.5, 0.5, 0.5], ["Cl", "2i", 0.1717, 0.3775, 0.6601], ["Cl", "2i", 0.2798, 0.8167, 0.6328], ["Cl", "2i", 0.3971, 0.7117, 0.1824]], "relaxed_in": "r²SCAN+U+rVV10 (U = 1.4 eV on Ti)", "before_relaxation": {"source": "a calculated one from the Alexandria database", "space_group": "R3", "cell": {"a": 7.561, "c": 19.228}, "sites": [["K", "3a", 0, 0, 0], ["K", "3a", 0, 0, 0.4894], ["Tl", "3a", 0, 0, 0.2128], ["Ti", "3a", 0, 0, 0.7032], ["Cl", "9b", 0.0445, 0.2884, 0.7731], ["Cl", "9b", 0.0918, 0.7008, 0.2925]]}}, "notes_on_the_results": {"notes": ["Another state ties with parallel spins, which are shown by convention.", "The lowest orders that were compared lie within 1 meV per magnetic atom of each other, so in this method the crystal would order only below about 10 K, if at all, unless other pairs of spins couple more strongly.", "The crystal's relaxation moved far from the starting structure.", "The crystal's relaxation began in space group R3 with 10 atoms in the primitive cell, and didn't keep that symmetry.", "Through its 6 Cl, Tl shares corners with 6 Ti. Through its 6 Cl, Ti shares corners with 6 Tl. That count leaves out K.", "The magnetic order is undecided, since the lowest states are too close to rank with confidence.", "The gap depends on the order: in r²SCAN+U+rVV10 and on the same k-points, another state, with opposed spins and no net moment, has a gap that is 0.08 eV wider.", "Occupations of the d shells' natural orbitals, out of 1 for each spin, with U = 1.4 eV on Ti: Ti, majority 0.99, 0.28, 0.22, 0.11, 0.10 and minority 0.24, 0.21, 0.09 × 2, 0.06.", "The electrons with a U may settle in several states, and this is the lowest that a search found in this cell. The orbitals with a U have less symmetry than the starting structure, and the atoms were free to follow.", "The band gap is indirect, from the zone-boundary point k = (0, 0.5, 0.5) to the zone-boundary point k = (0, 0.5, 0). Both edges of the gap belong to the majority spin. The least direct gap within one spin lies at the zone-boundary point k = (0, 0.5, 0.5). Here k is in the reciprocal axes of the conventional cell."]}, "run_times": {"relaxation_and_ground_state": ["The learned potential PET-MAD, first guess at the structure, which DFT may not use (10 atoms): 10 s on 4 vCPUs (AMD EPYC).", "Our DFT code, r²SCAN+U+rVV10 single point, 7 runs (10 atoms): from 17 s (36 k-points, light settings) to 67 s (3×3×3 k-mesh, spin-polarised) on 4 vCPUs (Intel Xeon), summing to 3.9 min.", "Our DFT code, r²SCAN+U+rVV10 single point, 19 runs (spin-polarised, light settings): from 8 s (20 atoms, 24 k-points) to 1.7 min (20 atoms, 64 k-points) on 16 vCPUs, summing to 9.6 min.", "Our DFT code, r²SCAN+U+rVV10 search for the lowest filling of the orbitals, 3 runs (10 atoms, spin-polarised, light settings): from 22 s (12 k-points) to 8.5 min (2×2×2 k-mesh) on 4 vCPUs (Intel Xeon), summing to 13 min.", "Our DFT code, r²SCAN+U+rVV10 relaxation, 7 runs (spin-polarised): from 18 s (10 atoms, 36 k-points, 2 steps) to 93 s (20 atoms, 72 k-points, 2 steps) on 16 vCPUs, summing to 6.0 min.", "Our DFT code, r²SCAN+U+rVV10 single point with band energies, 4 runs (10 atoms, spin-polarised): from 13 s (3×3×3 k-mesh, bands at 13 k-points) to 48 s (144 k-points, bands at 67 k-points) on 16 vCPUs (Intel Xeon), summing to 2.3 min.", "Our DFT code, r²SCAN+U+rVV10+SOC single point with band energies (10 atoms, 3×3×3 k-mesh, bands at 13 k-points): 12 s on 16 vCPUs (AMD EPYC).", "Together these used 6.0 vCPU-hours."]}}